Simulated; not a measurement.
{"material": "amorphous SiO₂/largely crystalline HfO₂ with an oxide layer of 75% Pb and 25% Sm", "family": "dipole layers between amorphous silica and largely crystalline hafnia", "design": {"dopant": "Pb", "codopant": "Sm", "share": 25}, "added_cations_1e14_per_cm2": {"Pb": 5.44, "Sm": 1.81}, "method": "Learned potentials made this structure. NEP89 quenched the two films, and PET-MAD relaxed them, and then, with every mass set to 25 u, melted the middle of the stack at 5000 K, held it at 3200 K for 4.5 ps, cooled it to 1400 K in 9 ps and then to 100 K, and relaxed it. r²SCAN in our DFT code at 500 eV (PAW, Γ point, dipole correction) then relaxed it for up to 12 steps, towards 0.12 eV/Å. Atoms tagged 0 stayed where the potentials put them, and those tagged 2 moved as one body. The undoped stacks' and crystalline oxides' values were calculated beforehand in our DFT code, with the same PAW files. A threshold shift is the vacuum step of a blank, which is the same stack with a layer of HfO₂, less this stack's. The learned potential is poor for open 4f shells, so it melted Y in place of Sm, and only the DFT relaxation tells the two apart. There Sm is trivalent, with its 4f electrons held in the core, so their levels are left out of the gap.", "check_against_measurements": "This method missed its check: for six elements, differences between mean shifts were 0.32 V off, where 0.25 was allowed and predicting no change gives 0.44. That supports a large change's direction, and not its size. The other quantities are unchecked. No measured shift was compared for Pb. No measured shift was compared for Sm.", "limits": "There is no silicon channel, gate metal or fixed charge, and the layer was put at the interface by hand. The potentials have no explicit long-range electrostatics. PET-MAD's energies favour large dipoles more than r²SCAN's do, so it probably exaggerates differences between layers. The slab's free faces can set its gap. The melt's height is fixed by an assumed volume for each oxide, which the added thickness mostly repeats.", "note": "This is one small glass. Its step scatters from glass to glass by 0.6 to 1.2 V, depending on the layer, so only the mean of many is a prediction. A state's shares are as our DFT code divides it among the atoms, and another division would give other shares.", "caution": "Some of these results are doubtful; see the notes after them.", "zero_of_the_shifts": "The blank only adds HfO₂ to HfO₂, which should shift nothing, yet its vacuum step lies 0.26 ± 0.05 V from that of the stack with no layer, for an unknown cause. So the zero of these shifts is unsure by about that much, and those from the blank were mostly more negative than the measured ones.", "threshold_shift_of_all_cells_V": {"mean": -0.701, "standard_error": 0.072, "cells": 126, "mean_from_the_stack_with_no_layer": -0.436}, "r2SCAN": {"vacuum_step_hafnia_less_silica_eV": 0.035, "slab_gap_eV": 3.059, "highest_filled_state_shares": {"Si": 0.0, "O": 0.95, "Hf": 0.05, "Sm": 0.0, "Pb": 0.0}, "lowest_empty_state_shares": {"Si": 0.03, "O": 0.37, "Hf": 0.01, "Sm": 0.01, "Pb": 0.58}, "threshold_shift_V": -1.508, "largest_force_left_eV_per_angstrom": 0.082, "dopants": {"Pb": {"effective_coordination_number": 3.54, "oxygen_bond_angstrom": 2.349, "share_of_its_oxygens_on_Si": 0.7, "share_of_its_oxygens_on_Hf": 0.4}, "Sm": {"effective_coordination_number": 5.4, "oxygen_bond_angstrom": 2.315, "share_of_its_oxygens_on_Si": 0.17, "share_of_its_oxygens_on_Hf": 0.92}}, "Si_O_Si_bridges": 41, "oxygens_on_one_Si": 14, "O_O_bonds": 0}, "structure_from_the_learned_potentials": {"cell_angstrom": [10.5, 10.5, 30.0], "elements": "Si Si O O O O O Si O O Si O O O Si O O O Si O O Si Si O O O O Si O O O O Si O Si O Si O Si O O O O O Si O Si Si Si O O Si Si O O O O O O Si O O O O O Si O Si Si O Si O O O O Hf O Hf Hf Hf O O O O O O Hf Hf Hf O O O Hf Hf Hf O O O O O Hf O O O O Hf Hf O O Hf O Hf O O O Hf Hf O O O Hf Hf O O Hf O Hf Hf O Hf O Hf O O O O O O O O O O O O O Sm O Pb Pb Pb O O Pb O O O O Sm Pb Pb O", "tags": "00011101010000001100100100011011000111101101111110000000010110110001011022212212211211211212211211212222111122221212121212111122212211111111222211111111111111111", "positions_angstrom": [[7.484, 8.54, 6.393], [7.099, 0.85, 6.381], [1.597, 6.34, 6.05], [3.667, 4.097, 10.287], [8.071, 10.279, 14.573], [8.257, 9.268, 11.497], [4.735, 9.194, 9.059], [1.69, 7.946, 11.279], [6.748, 2.186, 5.515], [9.874, 2.926, 11.433], [2.865, 2.581, 6.518], [6.34, 3.605, 7.625], [8.898, 7.745, 6.44], [1.711, 3.65, 6.081], [1.023, 4.974, 6.692], [5.766, 0.5, 7.281], [8.025, 4.693, 11.795], [8.883, 2.305, 13.862], [5.43, 6.338, 6.156], [4.28, 2.982, 5.878], [7.26, 1.013, 12.295], [6.027, 9.98, 8.532], [9.657, 0.68, 8.212], [10.051, 4.647, 13.386], [5.428, 6.012, 7.771], [2.886, 7.628, 8.007], [1.308, 4.886, 8.294], [9.619, 4.486, 11.82], [1.828, 6.599, 10.362], [9.919, 5.189, 6.5], [6.687, 0.098, 9.914], [10.049, 3.484, 15.889], [6.574, 5.019, 8.408], [10.076, 2.051, 9.006], [5.82, 3.424, 6.085], [1.774, 2.329, 10.463], [6.841, 10.097, 11.484], [2.056, 7.976, 12.819], [1.903, 0.463, 16.07], [6.456, 7.503, 5.727], [5.598, 3.233, 11.897], [10.249, 5.269, 10.558], [7.07, 8.876, 7.941], [2.57, 0.124, 14.644], [7.701, 1.211, 13.901], [6.191, 4.814, 9.942], [9.222, 3.777, 14.552], [4.996, 4.544, 11.118], [9.679, 9.61, 10.749], [3.097, 2.569, 8.117], [2.08, 8.963, 5.921], [1.762, 10.338, 6.752], [2.645, 7.499, 6.403], [8.332, 1.097, 7.401], [2.472, 10.2, 8.195], [7.482, 9.965, 5.581], [10.321, 6.966, 8.451], [2.6, 8.988, 10.435], [4.007, 6.961, 5.713], [0.705, 5.933, 9.416], [4.232, 1.49, 10.246], [2.395, 1.121, 5.997], [9.41, 9.916, 9.187], [2.287, 9.718, 17.112], [0.201, 0.15, 7.081], [9.241, 6.435, 7.33], [7.943, 5.784, 8.021], [0.237, 1.933, 10.521], [3.154, 8.936, 8.929], [0.1, 8.358, 11.105], [3.22, 2.606, 9.723], [5.884, 4.93, 5.429], [5.667, 4.139, 22.555], [5.669, 7.64, 22.548], [8.194, 0.646, 22.749], [4.161, 9.475, 17.995], [8.191, 7.644, 22.746], [4.41, 0.639, 24.132], [1.534, 0.592, 20.14], [9.66, 4.142, 24.144], [2.94, 7.636, 22.739], [8.434, 9.481, 17.197], [6.593, 7.575, 18.767], [0.42, 0.652, 22.551], [5.032, 2.119, 17.085], [1.987, 1.926, 16.816], [4.412, 4.138, 24.138], [7.711, 9.121, 19.078], [0.193, 8.986, 17.56], [5.7, 2.392, 24.512], [5.268, 9.506, 16.272], [0.416, 4.14, 22.561], [9.66, 7.643, 24.133], [6.006, 4.21, 20.284], [0.467, 4.163, 20.298], [3.261, 2.385, 24.567], [1.536, 9.281, 20.91], [1.309, 7.474, 18.623], [0.452, 9.394, 24.495], [6.837, 2.469, 20.881], [1.828, 9.39, 23.028], [0.418, 7.638, 22.55], [2.944, 0.643, 22.742], [3.261, 9.388, 24.553], [9.769, 5.765, 20.323], [6.936, 0.114, 16.412], [2.823, 6.014, 18.839], [4.452, 2.975, 19.802], [8.51, 5.898, 24.566], [9.664, 0.644, 24.136], [5.671, 0.65, 22.553], [1.824, 2.39, 23.041], [3.268, 0.753, 19.111], [5.7, 9.391, 24.5], [0.251, 0.268, 16.035], [7.076, 5.892, 23.037], [10.138, 2.083, 17.355], [8.192, 4.143, 22.758], [1.547, 2.418, 20.926], [3.262, 5.892, 24.564], [5.507, 7.495, 20.529], [7.079, 9.394, 23.036], [4.424, 5.884, 20.064], [1.797, 5.93, 20.804], [0.326, 7.396, 20.461], [9.929, 3.096, 18.984], [4.409, 7.637, 24.127], [1.824, 5.887, 23.04], [8.513, 9.393, 24.564], [3.499, 2.896, 18.022], [0.45, 5.894, 24.512], [7.076, 2.394, 23.043], [0.03, 7.99, 15.937], [0.263, 0.45, 18.652], [3.928, 7.493, 17.794], [8.168, 1.717, 17.07], [6.851, 5.947, 20.988], [4.422, 9.093, 19.972], [1.863, 4.224, 18.802], [6.937, 9.321, 20.909], [8.512, 2.392, 24.571], [5.7, 5.891, 24.504], [0.452, 2.389, 24.515], [2.94, 4.139, 22.755], [10.445, 0.483, 11.22], [5.334, 0.905, 20.343], [5.512, 9.616, 12.201], [4.325, 1.346, 12.444], [7.341, 2.702, 10.542], [10.287, 9.252, 14.222], [6.476, 1.638, 14.867], [3.902, 4.823, 17.466], [5.698, 6.314, 17.072], [9.606, 8.578, 19.352], [7.773, 4.475, 14.889], [4.997, 5.782, 12.115], [6.239, 10.488, 18.465], [6.766, 3.292, 16.624], [3.782, 8.73, 14.08], [6.949, 6.065, 13.187], [6.585, 4.523, 18.386]]}, "structure_after_r2SCAN": {"cell_angstrom": [10.5, 10.5, 30.0], "elements": "Si Si O O O O O Si O O Si O O O Si O O O Si O O Si Si O O O O Si O O O O Si O Si O Si O Si O O O O O Si O Si Si Si O O Si Si O O O O O O Si O O O O O Si O Si Si O Si O O O O Hf O Hf Hf Hf O O O O O O Hf Hf Hf O O O Hf Hf Hf O O O O O Hf O O O O Hf Hf O O Hf O Hf O O O Hf Hf O O O Hf Hf O O Hf O Hf Hf O Hf O Hf O O O O O O O O O O O O O Sm O Pb Pb Pb O O Pb O O O O Sm Pb Pb O", "tags": "00011101010000001100100100011011000111101101111110000000010110110001011022212212211211211212211211212222111122221212121212111122212211111111222211111111111111111", "positions_angstrom": [[7.484, 8.54, 6.393], [7.099, 0.85, 6.381], [1.597, 6.34, 6.05], [3.72, 4.057, 10.301], [8.192, 10.262, 14.427], [8.274, 9.214, 11.435], [4.735, 9.194, 9.059], [1.71, 7.914, 11.271], [6.748, 2.186, 5.515], [9.939, 2.909, 11.416], [2.865, 2.581, 6.518], [6.34, 3.605, 7.625], [8.898, 7.745, 6.44], [1.711, 3.65, 6.081], [1.023, 4.974, 6.692], [5.766, 0.5, 7.281], [8.085, 4.663, 11.764], [8.978, 2.321, 13.82], [5.43, 6.338, 6.156], [4.28, 2.982, 5.878], [7.439, 1.022, 12.176], [6.027, 9.98, 8.532], [9.657, 0.68, 8.212], [10.165, 4.651, 13.33], [5.428, 6.012, 7.771], [2.886, 7.628, 8.007], [1.308, 4.886, 8.294], [9.676, 4.466, 11.79], [1.861, 6.576, 10.342], [9.919, 5.189, 6.5], [6.714, 0.1, 9.884], [10.104, 3.508, 15.843], [6.574, 5.019, 8.408], [10.076, 2.051, 9.006], [5.82, 3.424, 6.085], [1.814, 2.297, 10.443], [6.905, 10.113, 11.452], [2.056, 7.924, 12.807], [1.99, 0.414, 15.906], [6.456, 7.503, 5.727], [5.683, 3.19, 11.856], [10.268, 5.257, 10.522], [7.07, 8.876, 7.941], [2.694, 0.106, 14.487], [7.824, 1.202, 13.788], [6.211, 4.848, 9.945], [9.313, 3.802, 14.488], [5.048, 4.512, 11.136], [9.702, 9.579, 10.717], [3.097, 2.569, 8.117], [2.08, 8.963, 5.921], [1.762, 10.338, 6.752], [2.645, 7.499, 6.403], [8.332, 1.097, 7.401], [2.472, 10.2, 8.195], [7.482, 9.965, 5.581], [10.321, 6.966, 8.451], [2.612, 8.968, 10.435], [4.007, 6.961, 5.713], [0.719, 5.937, 9.407], [4.272, 1.45, 10.232], [2.395, 1.121, 5.997], [9.416, 9.902, 9.162], [2.398, 9.641, 16.902], [0.201, 0.15, 7.081], [9.241, 6.435, 7.33], [7.943, 5.784, 8.021], [0.279, 1.908, 10.504], [3.154, 8.936, 8.929], [0.125, 8.322, 11.043], [3.269, 2.572, 9.725], [5.884, 4.93, 5.429], [5.904, 4.069, 22.377], [5.906, 7.57, 22.37], [8.432, 0.576, 22.571], [4.269, 9.412, 17.829], [8.429, 7.574, 22.568], [4.647, 0.569, 23.954], [1.59, 0.529, 19.997], [9.897, 4.072, 23.966], [3.177, 7.566, 22.561], [8.551, 9.425, 17.009], [6.747, 7.503, 18.576], [0.657, 0.582, 22.373], [5.089, 1.947, 16.944], [2.056, 1.868, 16.659], [4.649, 4.067, 23.96], [7.869, 9.036, 18.883], [0.332, 8.882, 17.398], [5.937, 2.321, 24.334], [5.357, 9.435, 16.062], [0.653, 4.069, 22.383], [9.898, 7.572, 23.955], [6.177, 4.148, 20.13], [0.661, 4.088, 20.146], [3.498, 2.315, 24.389], [1.708, 9.217, 20.726], [1.475, 7.398, 18.429], [0.689, 9.324, 24.317], [7.04, 2.418, 20.691], [2.066, 9.32, 22.85], [0.655, 7.568, 22.373], [3.181, 0.572, 22.564], [3.499, 9.317, 24.375], [9.979, 5.685, 20.176], [7.029, 0.054, 16.257], [3.0, 5.94, 18.642], [4.6, 2.935, 19.629], [8.748, 5.827, 24.388], [9.901, 0.573, 23.958], [5.908, 0.579, 22.375], [2.062, 2.319, 22.863], [3.325, 0.671, 18.94], [5.937, 9.32, 24.322], [0.351, 0.201, 15.856], [7.314, 5.822, 22.86], [10.216, 1.998, 17.224], [8.429, 4.073, 22.58], [1.764, 2.36, 20.754], [3.499, 5.822, 24.386], [5.704, 7.421, 20.371], [7.316, 9.324, 22.858], [4.607, 5.839, 19.853], [2.008, 5.868, 20.609], [0.522, 7.323, 20.289], [10.116, 2.951, 18.888], [4.646, 7.567, 23.95], [2.061, 5.817, 22.862], [8.75, 9.323, 24.386], [3.592, 2.804, 17.89], [0.688, 5.824, 24.334], [7.313, 2.323, 22.865], [0.107, 7.892, 15.78], [0.346, 0.339, 18.477], [4.053, 7.427, 17.554], [8.245, 1.663, 16.93], [7.037, 5.88, 20.81], [4.556, 8.975, 19.772], [2.013, 4.164, 18.602], [7.117, 9.238, 20.72], [8.75, 2.322, 24.394], [5.937, 5.821, 24.326], [0.689, 2.319, 24.337], [3.178, 4.068, 22.577], [10.475, 0.451, 11.179], [5.449, 0.821, 20.19], [5.589, 9.689, 12.224], [4.369, 1.334, 12.481], [7.403, 2.708, 10.482], [10.355, 9.167, 14.092], [6.537, 1.573, 14.685], [4.096, 4.704, 17.282], [5.854, 6.294, 16.878], [9.748, 8.452, 19.169], [7.863, 4.524, 14.733], [5.054, 5.722, 12.167], [6.341, 10.356, 18.262], [6.784, 3.286, 16.462], [3.863, 8.654, 14.088], [7.058, 6.108, 13.13], [6.757, 4.523, 18.26]]}, "notes_on_the_results": {"known_limit": "Where our DFT code holds a lanthanide's 4f shell in the core, it uses pslibrary's PAW files with an added f projector. That projector was set by agreement with VASP, so a repeat in VASP isn't wholly independent. "}, "run_times": ["melt and quench of 2 cells with the learned potential PET-MAD, 64 runs (161 atoms): 2,015 to 6,331 s each on 4 vCPUs (AMD EPYC, Intel Xeon).", "r²SCAN relaxation in our DFT code, 127 runs (161 atoms): 126 to 974 s each on 16 vCPUs (AMD EPYC, Intel Xeon).", "HSE06 single point in our DFT code, 4 runs (161 atoms): 677 to 1,255 s each on 16 vCPUs (AMD EPYC, Intel Xeon)."]}